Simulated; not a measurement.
{"material": "amorphous Al₄₅Si₂₅Ge₁₉La₁₁ oxide", "nominal_atomic_percent": {"Al": 16.54, "Ge": 6.99, "La": 4.04, "O": 63.24, "Si": 9.19}, "how_its_cells_were_made": "The learned potential PET-MAD-S 1.6 cooled 6 melts of about 99 atoms (starting temperature 3600 to 4100 K) at 79 to 90 K/ps, with its pressure corrected to DFT's, to 45% of their starting temperature, and then to 300 K in a few ps. VASP, in r²SCAN+rVV10 without spin, then relaxed each glass's atoms and volume at 0 K. Springs kept the hot anions from pairing. So fast a quench leaves more disorder than a real glass has, and the composition may really crystallise or unmix.", "cell": "Number 6 of 6. One cell's values scatter about the glass's.", "atoms_in_the_cell": {"Al": 16, "Ge": 7, "La": 4, "O": 62, "Si": 9}, "structure": {"method": "A learned potential's quench, last relaxed in r²SCAN+rVV10 by our DFT code.", "cubic_cell_side_angstrom": 10.823, "positions_angstrom": {"Al": [[5.2, 3.27, 0.48], [3.83, 0.73, 2.61], [6.55, 0.54, 1.37], [5.43, 9.68, 3.95], [7.91, 3.56, 1.1], [7.05, 7.4, 4.5], [1.73, 2.36, 4.76], [4.21, 8.38, 5.95], [5.94, 9.62, 9.24], [8.46, 2.68, 3.96], [8.72, 8.01, 9.35], [6.54, 1.37, 9.64], [1.37, 0.72, 0.71], [9.66, 5.38, 10.72], [9.46, 0.82, 2.35], [8.79, 4.34, 6.15]], "Ge": [[0.95, 2.87, 9.8], [2.88, 3.28, 1.87], [9.87, 1.04, 5.72], [2.56, 9.06, 2.16], [5.06, 0.63, 6.88], [9.37, 5.67, 3.15], [9.46, 7.37, 6.3]], "La": [[0.54, 9.78, 8.14], [6.63, 5.99, 8.09], [2.12, 6.23, 0.08], [5.56, 6.57, 1.26]], "O": [[9.61, 8.62, 2.07], [9.8, 9.11, 10.26], [5.09, 2.53, 9.64], [2.83, 10.72, 1.34], [9.08, 4.34, 4.23], [8.75, 7.04, 3.96], [3.7, 9.89, 3.43], [4.65, 6.59, 9.74], [7.2, 9.05, 3.6], [0.74, 1.1, 5.39], [2.27, 7.52, 8.93], [3.76, 4.37, 0.64], [8.49, 6.3, 9.69], [5.28, 7.98, 4.61], [7.13, 8.21, 1.14], [4.75, 4.35, 4.82], [5.48, 1.97, 5.85], [10.8, 8.29, 5.59], [7.06, 4.86, 5.82], [9.86, 5.7, 6.4], [1.86, 6.39, 4.83], [6.78, 2.11, 0.6], [8.1, 10.63, 1.76], [2.65, 1.97, 3.28], [1.63, 2.53, 0.83], [2.56, 4.78, 2.76], [0.48, 4.53, 10.4], [8.87, 2.47, 2.19], [7.06, 8.36, 8.96], [6.41, 4.5, 0.73], [1.04, 0.98, 9.82], [4.34, 2.18, 1.59], [8.09, 1.71, 9.03], [4.54, 7.29, 7.27], [6.81, 3.25, 3.63], [1.27, 8.81, 0.79], [0.09, 0.32, 1.73], [8.93, 2.56, 5.81], [9.72, 10.75, 7.0], [2.94, 2.74, 5.9], [4.6, 3.8, 7.5], [0.26, 5.85, 2.88], [10.5, 2.82, 8.54], [0.88, 3.84, 4.51], [10.61, 6.84, 0.36], [3.52, 7.71, 1.58], [6.12, 10.71, 10.62], [1.4, 8.61, 3.42], [9.75, 8.08, 7.91], [7.67, 7.56, 6.2], [5.63, 0.31, 2.83], [2.5, 3.32, 9.06], [3.71, 1.21, 7.88], [6.43, 5.94, 3.52], [8.81, 5.16, 1.56], [4.98, 10.08, 5.82], [4.29, 9.18, 8.99], [8.26, 4.11, 7.89], [6.18, 0.25, 8.16], [9.08, 0.88, 4.1], [2.5, 8.68, 5.92], [8.86, 3.73, 10.41]], "Si": [[1.39, 5.18, 3.84], [8.93, 3.05, 8.91], [8.04, 9.01, 2.17], [3.87, 2.71, 8.52], [1.43, 7.98, 4.91], [10.53, 8.42, 0.74], [6.31, 4.58, 4.4], [4.42, 3.26, 5.95], [3.87, 7.64, 8.74]]}}, "density": {"method": "The volume that VASP's r²SCAN+rVV10 gave after the learned potential's quench.", "known_error": "It was 4% from the measured density (root mean square) in 45 oxide glasses and dense films.", "g_per_cm3": 3.59}, "thermal_conductivity": {"method": "Calculated by the harmonic theory of Allen and Feldman, in r²SCAN+rVV10 without spin, by our plane-wave PAW DFT code. That relaxed the cell's atoms again at its volume, to 0.003 eV/Å, and found its force constants by perturbation theory, at 500 eV and Γ. They were interpolated to 4×4×4 wavevectors, with the long-ranged forces of the Born charges. A mode's diffusivity sums its couplings to the others by the heat flux, and we gave that sum's delta function a Gaussian's standard deviation of 1.4 meV, which is four spacings of the lower half of the modes. The modes have Bose–Einstein statistics, and the structure is frozen at every temperature. Anharmonicity, the long free paths of sound waves, any electrons' heat and a film's interfaces are left out.", "known_error": "It usually reads low, and it failed its check on films. For about 55 bulk oxide glasses at room temperature, it gave a median 0.8 of the measured value, and 0.65 to 1.1 for eight in ten. About a quarter of those were measured as diffusivities, which we multiplied by our own heat capacities. For 19 oxide and nitride films the median was 0.8 too, but that range was 0.5 to 1.6, and it predicted the changes between one laboratory's films no better than assuming none. In–Zn and In–Ga–Zn oxides read 0.45 to 0.75, and no oxide of Hf or Zr could be checked. Other temperatures are nearly unchecked, and the cold values can be much lower still, as Si₃N₄'s was at 100 K.", "at_300_k_w_per_m_k": 0.818, "along_x_y_and_z_at_300_k_w_per_m_k": [0.837, 0.807, 0.81], "by_temperature_w_per_m_k": {"100 K": 0.387, "150 K": 0.55, "200 K": 0.669, "250 K": 0.755, "300 K": 0.818, "400 K": 0.901, "500 K": 0.949, "600 K": 0.979}}, "dielectric_response": {"method": "Perturbation theory in r²SCAN+rVV10 by our DFT code, on a shifted 2×2×2 mesh, with the ions' part from the harmonic modes at Γ. One soft mode can dominate that part in a cell.", "known_error": "These weren't themselves checked against measurements. In 356 oxide cells both constants were a median 2% above those of a method in VASP, whose static constant erred by about 25% against measured oxides. That one was 1.6 to 1.8 times too high for five of nine films with much La or Zr, and only 0.4 to 0.6 of the four highest measured constants, those of Nb₂O₅, SrTa₂O₆, LaLuO₃ and a bismuth borate.", "electronic_dielectric_constant": 2.81, "static_dielectric_constant": 11.3, "mean_born_charges_e": {"Al": 2.75, "Ge": 3.38, "La": 3.97, "O": -1.81, "Si": 3.18}}, "run_times": ["r²SCAN+rVV10 relaxation, perturbation theory with a field and Allen–Feldman sums in our DFT code (98 atoms): 448 s on 16 vCPUs (AMD EPYC)."]}